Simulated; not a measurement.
{"formula": "MoTeSe", "space_group": "P-6m2", "property": "band gap", "method": {"name": "HSE06, without phonons or spin–orbit coupling, but for the values that name the coupling", "program": "dft", "known_error": "In our tests on 27 semiconductors to which it gave under 1 eV, HSE06 missed the measured gap by 0.2 eV on average."}, "notes": ["The change that spin–orbit coupling makes to the gap is from HSE06 made self-consistent with it.", "In our tests on 16 gaps under 4 eV, HSE06 with the coupling was 0.2 eV narrower than measured on average, and it can be 1 eV narrower in an ionic crystal."], "values": {"band_gap_eV": 0.79, "gap_type": "direct", "valence_top_at": "K", "conduction_bottom_at": "K", "least_direct_gap_eV": 0.79, "band_gap_with_spin_orbit_eV": 0.6, "least_direct_gap_with_spin_orbit_eV": 0.6}, "structure": {"cell": {"a": 3.418, "c": 13.646}, "sites": [["Mo", "1a", 0, 0, 0], ["Mo", "1d", "1/3", "2/3", 0.5], ["Te", "2g", 0, 0, 0.365], ["Se", "2h", "1/3", "2/3", 0.1188]], "relaxed_in": "r²SCAN+rVV10", "starting_structure": "a calculated one from the Alexandria database"}, "ground_state": {"method": "r²SCAN+rVV10", "program": "dft", "energy_above_hull_meV_per_atom": 31, "band_gap_eV": 0.54, "band_gap_with_spin_orbit_eV": 0.42, "magnetic_order": "none"}, "run_times": {"this_property": ["HSE06 single point with band energies, 2 runs (6 atoms): 10 s (50 k-points, bands at 1 k-point) and 23 s (128 k-points, bands at 3 k-points) on 16 vCPUs (AMD EPYC).", "HSE06 single point (6 atoms, 128 k-points): 14 s on 16 vCPUs (AMD EPYC).", "HSE06+SOC single point with band energies (6 atoms, 50 k-points, bands at 1 k-point): 56 s on 16 vCPUs (AMD EPYC).", "Together these used 27 vCPU-minutes."]}}